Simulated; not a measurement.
{"formula": "Zr2TaRu5Si2", "space_group": "P4/mbm", "property": "dilute substitutional solute", "of": {"solute": "B", "on_the_site_of": "Si"}, "method": {"name": "r²SCAN supercell, relaxed in a fixed cell and corrected for its strain", "program": "dft", "known_error": "In pure non-magnetic metals, plain r²SCAN missed 22 measured heats of solution by 0.13 eV on average and up to 0.5, 32 changes of volume by 0.6 Å³ and up to 3.8, with transition metals' the worst, and 18 bindings with a vacancy by 0.07 eV and up to 0.2, and all three heats at saturation were 0.3 to 0.7 eV too high; no compound was checked."}, "notes": ["One atom of B took the place of one of Si in a supercell of 60 atoms that repeats every 9.7 Å, and the atoms were relaxed in the fixed cell.", "The values leave out spin–orbit coupling."], "values": {"replaces": "Si", "heat_of_solution_from_its_element_eV": -1.51, "chemical_potential_of_the_replaced_atom_for_that_heat_from_its_element_eV": -1.73, "heat_of_solution_at_saturation_eV": 0.06, "change_of_volume_Å3_per_solute_atom": -7.7}, "structure": {"cell": {"a": 9.71, "c": 3.272}, "sites": [["Zr", "4g", 0.1734, 0.6734, 0], ["Ta", "2a", 0, 0, 0], ["Ru", "2c", 0, 0.5, 0.5], ["Ru", "8j", 0.0701, 0.2088, 0.5], ["Si", "4g", 0.3757, 0.8757, 0]], "relaxed_in": "r²SCAN", "starting_structure": "a calculated one from the Alexandria database"}, "ground_state": {"method": "r²SCAN", "program": "dft", "energy_above_hull_meV_per_atom": 0, "magnetic_order": "none"}, "notes_on_the_results": {"notes": ["Its heat of solution on Si is −1.51 eV, counted from α-rhombohedral B (space group R-3m), so dissolving it gives off heat. That is for the growth of the host that favours the solute most, with a chemical potential, counted from the element at 0 K, of −1.73 eV for Si, in equilibrium with solid Ta₃Ru₅ (structure by analogy) and solid Zr₃Ru₅Si₂ from Alexandria. At saturation the heat on Si is 0.06 eV, with chemical potentials, counted from the elements at 0 K, of −1.24 eV for B and −1.40 eV for Si, in equilibrium with solid Zr₂TaRu₅B₂ from Alexandria. That heat depends on how stable solid Zr₂TaRu₅B₂ really is, for which only a predicted structure was used. The higher the heat at saturation, the less dissolves there. The other elements' sites weren't calculated, and may be cheaper.", "Relaxing moves the nearest atoms: 6 Ru by 0.10 Å inwards; 1 Zr by 0.09 Å inwards. The B stays on the site, and as nearest neighbours has 6 Ru at 2.26 Å and 1 Zr at 2.68 Å. By the cell's stress and the host's bulk modulus, each atom of B would shrink the crystal by 7.7 Å³, or 50% of a mean atom's volume. For the fixed cell's strain, 0.03 eV has been taken off its energy there. The B has next to no moment.", "No site between the atoms was calculated, and B usually prefers one in a metal. The cell was relaxed again after the B had been pushed 0.3 Å off its place, so that no symmetry could hold it. That gained no more than 0.02 eV. A lower form may still have been missed. Zero-point motion and the entropy of vibrations are left out."]}, "run_times": {"this_property": ["Choice of a supercell: 4 s on 16 vCPUs (AMD EPYC).", "r²SCAN single point, 6 runs: from 8 s (20 atoms, 450 k-points) to 18 min (60 atoms, 150 k-points, spin-polarised) on 16 vCPUs, summing to 36 min.", "r²SCAN relaxation in a fixed cell, 4 runs (60 atoms, 3×3×3 k-mesh): from 24 s (4 steps) to 9.1 min (spin-polarised, 5 steps) on 16 vCPUs, summing to 13 min.", "Together these used 13 vCPU-hours.", "Its runs, timed or not, include those on the perfect crystal, but not any shared ones behind its elements' energies and its competing phases."]}}